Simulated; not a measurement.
{"property": "binding energies and charge levels of a defect pair", "host": "bulk 2H-WSe₂", "formula": "WSe2", "space_group": "P6_3/mmc", "defect": "a vacancy of Se next to a vacancy of W", "symbol": "v_Se–v_W", "method": "The defects' values and the gaps are calculated by DFT, and not measured. The main ones are the hybrid HSE06's, with r²SCAN's beside them where those were obtained. The program is the DFT code, a plane-wave PAW code, at 420 eV, with one mean-value k-point in each supercell. In every functional the cell is held at the measured lattice, and the host's sites and the distances between them are r²SCAN's. At each charge r²SCAN relaxed many starts in the small cell (sites, bonds made or broken, spins and random moves), and the best of those in the main cell. HSE06 then relaxed the best few at the charges that might be stable, with further starts where a carrier might settle on one atom. Charged cells have Kumagai and Oba's correction (Phys. Rev. B 89, 195205), by our own code, with the static permittivity. Band edges are the perfect crystal's in the same functional, a hybrid's from a coarse mesh plus r²SCAN's change to a fine one, and they aren't shifted to the measured gap. As a check of the size, r²SCAN's lowest structures were relaxed again in the large cell. There is no spin–orbit coupling, dispersion term or vibrational energy. Each run's spin is collinear and fixed. Open shells with no net spin were tried only on dangling bonds in a covalent crystal, or where some moments had turned over by themselves. Holes on separate anions were mostly tried only with parallel spins, so their net spin is undecided.", "known_error": "Against 60 measured levels of pairs, most of them in Si and none a deep one in an oxide, this method's HSE06 missed by 0.09 eV on average and by at most 0.42, so close levels or spins may be in the wrong order, and 14 of the 60 came out metastable or at or beyond a band's edge. Against 18 measured binding energies HSE06 missed by 0.21 eV on average and by at most 0.74, nearly always binding too strongly. Other functionals' values weren't checked against measurements. Levels in wide-gap oxides and nitrides are probably less sure, since they move with the share of exact exchange. The large cell moved about 95% of r²SCAN's levels and bindings by 0.09 eV or less, though it tends to move a layered host's further. Searching 61 defects again, with three times the random moves, found a lower state in HSE06 for 5 of them, by 0.2 to 0.5 eV, and at 7 of 183 stable charges.", "definitions": "The two parts are nearest neighbours of their kinds of site, and an interstitial lies beside its partner or on an atom beside it. A binding energy is the separate parts' energy less the pair's, so it's positive where they attract. At a fixed charge the parts share it in the cheapest way that their counted states allow, which may leave a hole (h⁺) or an electron (e⁻) to the crystal. At a given Fermi level each has its own stable charge, and electrons come and go at that level. A neutral defect is the lowest of its neutral state and its charged ones with their carriers given to the crystal, at the band's edge or self-trapped. Each charge has the lowest sites, shape and spin that were found for it, so a level may join states on unlike sites. Levels are thermodynamic. Stable charges, structures and unlabelled values are HSE06's. A level at or just beyond an edge is of a localised state, and may lie inside the real gap, above all where HSE06's is too narrow. Another functional's values are for the same charges, from its own valence band, and may lie outside its own gap. They're left out where no such state was obtained in it, or its lowest isn't counted. A state isn't counted if a carrier has over 30% of its weight spread on the far half of the atoms, so shallow, hydrogen-like levels are missing, and such a donor or acceptor shows as charged across the gap. Nor is one in which the host breaks down at an extreme charge, by joining its anions with more holes than the parts bring or by further atoms leaving their sites, though most that have a milder charge's shape do count, as do most pairs with v_O at +2. Such states weren't searched in full. A state's energy is its cell's less the perfect cell's, with its electrons exchanged at the valence band's top and no reservoir for its atoms. Its nearest atoms are in Å from its middle. An atom's moment is the spin in its share of the cell, which can be a neighbour's dangling bond's. A small v is a vacancy.", "notes_with_values_in_HSE06_unless_they_name_another_method": ["Some of these results are doubtful; see the notes after them."], "band_gap_eV": {"HSE06": 1.45, "r2SCAN": 1.1}, "binding_energies": {"at_fixed_charge": [{"reaction": "v_Se(0) + v_W(0) → v_Se–v_W(0)", "binding_eV": {"HSE06": 2.21, "r2SCAN": 1.94, "r2SCAN_in_the_large_cell": 1.9}}, {"reaction": "v_Se(0) + v_W(-1) → v_Se–v_W(-1)", "binding_eV": {"HSE06": 2.24, "r2SCAN": 1.89}}, {"reaction": "v_Se(0) + v_W(-2) → v_Se–v_W(-2)", "binding_eV": {"HSE06": 1.86, "r2SCAN": 1.65, "r2SCAN_in_the_large_cell": 1.65}}, {"reaction": "v_Se(-1) + v_W(-2) → v_Se–v_W(-3)", "binding_eV": {"HSE06": 1.58, "r2SCAN": 1.41, "r2SCAN_in_the_large_cell": 1.47}}], "by_fermi_level_in_HSE06": [{"fermi_level": "the valence band's top", "reaction": "v_Se(0) + v_W(0) → v_Se–v_W(0)", "binding_eV": {"HSE06": 2.21}}, {"fermi_level": "mid-gap", "reaction": "v_Se(0) + v_W(-1) → v_Se–v_W(-1)", "binding_eV": {"HSE06": 2.24}}, {"fermi_level": "the conduction band's bottom", "reaction": "v_Se(-1) + v_W(-3) → v_Se–v_W(-3) + e⁻", "binding_eV": {"HSE06": 1.53}}], "between_neutral_defects_in_HSE06": {"binding_eV": {"HSE06": 2.21}, "with_their_carriers_in_the_crystal": []}}, "stable_charges_in_HSE06": [0, -1, -2, -3], "charge_transition_levels": [{"transition": "(0/-1)", "above_valence_band_eV": {"HSE06": 0.43, "r2SCAN": 0.36}, "below_conduction_band_in_HSE06_eV": 1.02}, {"transition": "(-1/-2)", "above_valence_band_eV": {"HSE06": 1.3, "r2SCAN": 0.97}, "below_conduction_band_in_HSE06_eV": 0.15}, {"transition": "(-2/-3)", "above_valence_band_eV": {"HSE06": 1.43, "r2SCAN": 1.22, "r2SCAN_in_the_large_cell": 1.14}, "below_conduction_band_in_HSE06_eV": 0.02}], "parts_alone": {"v_Se": {"stable_charges_in_HSE06": [0, -1], "charge_transition_levels": [{"transition": "(0/-1)", "above_valence_band_eV": {"HSE06": 1.15, "r2SCAN": 0.97, "r2SCAN_in_the_large_cell": 0.95}, "below_conduction_band_in_HSE06_eV": 0.3}]}, "v_W": {"stable_charges_in_HSE06": [0, -1, -2, -3], "charge_transition_levels": [{"transition": "(0/-1)", "above_valence_band_eV": {"HSE06": 0.46, "r2SCAN": 0.32, "r2SCAN_in_the_large_cell": 0.32}, "below_conduction_band_in_HSE06_eV": 0.99}, {"transition": "(-1/-2)", "above_valence_band_eV": {"HSE06": 0.92, "r2SCAN": 0.73, "r2SCAN_in_the_large_cell": 0.69}, "below_conduction_band_in_HSE06_eV": 0.52}, {"transition": "(-2/-3)", "above_valence_band_eV": {"HSE06": 1.39, "r2SCAN": 1.19, "r2SCAN_in_the_large_cell": 1.12}, "below_conduction_band_in_HSE06_eV": 0.05}], "levels_at_or_just_beyond_an_edge_in_HSE06": [{"transition": "(+1/0)", "above_valence_band_eV": {"HSE06": -0.01, "r2SCAN": -0.21, "r2SCAN_in_the_large_cell": -0.17}, "below_conduction_band_in_HSE06_eV": 1.45}]}}, "states": [{"method": "HSE06", "charge": 1, "stable_for_fermi_levels_eV": null, "net_spin_μB": 1, "structure": "One Se lies between the sites, with 2 W at 2.39 Å. A 6-fold site of W is empty, 1.13 Å from the Se. A 3-fold site of Se is empty, 1.83 Å from the Se. A 3-fold site of Se is empty, 1.84 Å from the Se. Its largest moments, in μB, are 0.25 on Se, 0.25 on Se, 0.25 on Se and 0.25 on Se.", "energy_eV": {"HSE06": 15863.196}, "of_which_Kumagai_Oba_correction_eV": -0.193}, {"method": "HSE06", "charge": 0, "stable_for_fermi_levels_eV": [0.0, 0.43], "net_spin_μB": 0, "structure": "One Se lies between the sites, with 2 W at 2.40 to 2.41 Å. A 6-fold site of W is empty, 1.05 Å from the Se. A 3-fold site of Se is empty, 1.87 Å from the Se. A 3-fold site of Se is empty, 1.87 Å from the Se.", "energy_eV": {"HSE06": 15862.99}, "of_which_Kumagai_Oba_correction_eV": 0, "nearest_atoms": ["Se 0.14 -0.08 0.00", "W -0.81 2.13 0.00", "W -2.25 -0.36 0.00", "Se 1.06 -2.58 -1.64", "Se 1.06 -2.59 1.64", "Se 2.78 0.40 -1.64", "Se 2.78 0.40 1.64", "Se -2.15 -2.39 -1.60", "Se -2.15 -2.39 1.60", "Se 1.00 3.07 -1.60", "Se 1.00 3.07 1.60", "Se -2.24 3.13 -1.71", "Se -2.24 3.14 1.71", "Se -3.86 0.36 -1.71", "Se -3.86 0.36 1.71", "W -0.57 -3.53 0.00", "W 2.64 -3.56 0.00", "W 4.41 -0.49 0.00", "W 2.78 2.28 0.00"], "next_state_found": {"method": "HSE06", "higher_by_eV": {"HSE06": 0.07}, "net_spin_μB": 0, "structure": "One Se lies between the sites, with 2 W at 2.40 Å. A 6-fold site of W is empty, 1.08 Å from the Se. A 3-fold site of Se is empty, 1.85 Å from the Se. A 3-fold site of Se is empty, 1.86 Å from the Se."}}, {"method": "HSE06", "charge": -1, "stable_for_fermi_levels_eV": [0.43, 1.3], "net_spin_μB": 1, "structure": "One Se lies between the sites, with 2 W at 2.39 to 2.40 Å. A 6-fold site of W is empty, 1.09 Å from the Se. A 3-fold site of Se is empty, 1.85 Å from the Se. A 3-fold site of Se is empty, 1.85 Å from the Se. Its largest moments, in μB, are 0.35 on W, 0.33 on W, 0.12 on W and 0.11 on W.", "energy_eV": {"HSE06": 15863.419}, "of_which_Kumagai_Oba_correction_eV": 0.443, "nearest_atoms": ["Se 0.12 -0.07 0.00", "W -0.86 2.12 0.00", "W -2.27 -0.32 0.00", "Se 1.06 -2.57 -1.63", "Se 1.06 -2.57 1.63", "Se 2.77 0.38 -1.63", "Se 2.77 0.38 1.64", "Se -2.12 -2.37 1.59", "Se -2.12 -2.37 -1.59", "Se 1.00 3.03 -1.58", "Se 1.00 3.03 1.58", "Se -2.26 3.14 -1.72", "Se -2.26 3.14 1.72", "Se -3.87 0.37 -1.72", "Se -3.87 0.37 1.71", "W -0.52 -3.54 0.00", "W 2.70 -3.52 0.00", "W 4.41 -0.57 0.00", "W 2.82 2.24 0.00"], "next_state_found": {"method": "HSE06", "higher_by_eV": {"HSE06": 0.38}, "net_spin_μB": 1, "structure": "A 3-fold site of Se is empty. A 6-fold site of W is empty. The two empty sites are 2.52 Å apart. Its largest moments, in μB, are 0.36 on W, 0.34 on W and 0.12 on W."}}, {"method": "HSE06", "charge": -2, "stable_for_fermi_levels_eV": [1.3, 1.43], "net_spin_μB": 2, "structure": "A 3-fold site of Se is empty. A 6-fold site of W is empty. The two empty sites are 2.52 Å apart. Its largest moments, in μB, are 0.36 on W, 0.35 on W, 0.35 on W, 0.34 on W, 0.10 on Se and 0.10 on Se.", "energy_eV": {"HSE06": 15864.722}, "of_which_Kumagai_Oba_correction_eV": 1.147, "nearest_atoms": ["Se 0.53 0.31 -2.05", "Se -2.39 0.47 0.71", "Se -0.79 -2.31 0.72", "W 2.52 -0.33 -0.89", "W 0.98 2.35 -0.89", "Se -0.83 -2.47 -2.54", "Se -2.56 0.52 -2.55", "Se -0.75 3.20 0.77", "Se 2.40 -2.25 0.78", "Se 4.09 0.52 0.85", "Se 2.50 3.28 0.85", "W -2.51 2.37 -0.85", "W 0.80 -3.36 -0.85", "W -4.13 -0.43 -0.86", "W -2.44 -3.36 -0.86"], "next_state_found": {"method": "HSE06", "higher_by_eV": {"HSE06": 0.04}, "net_spin_μB": 0, "structure": "A 6-fold site of W is empty. A 3-fold site of Se is empty. The two empty sites are 2.52 Å apart."}}, {"method": "HSE06", "charge": -3, "stable_for_fermi_levels_eV": [1.43, 1.45], "net_spin_μB": 1, "structure": "A 3-fold site of Se is empty. A 6-fold site of W is empty. The two empty sites are 2.52 Å apart. Its largest moments, in μB, are 0.38 on W and 0.37 on W.", "energy_eV": {"HSE06": 15866.152}, "of_which_Kumagai_Oba_correction_eV": 2.088, "nearest_atoms": ["Se 0.58 0.34 -2.11", "Se -2.37 0.45 0.70", "Se -0.79 -2.29 0.70", "W 1.03 2.34 -0.90", "W 2.54 -0.28 -0.90", "Se -0.82 -2.45 -2.54", "Se -2.54 0.51 -2.54", "Se -0.74 3.17 0.75", "Se 2.38 -2.23 0.75", "Se 4.10 0.54 0.86", "Se 2.52 3.29 0.85", "W -4.11 -0.50 -0.86", "W -2.49 -3.31 -0.86", "W -2.54 2.34 -0.85", "W 0.76 -3.37 -0.85"]}, {"method": "HSE06", "charge": -4, "stable_for_fermi_levels_eV": null, "net_spin_μB": 0, "structure": "A 6-fold site of W is empty. A 3-fold site of Se is empty. The two empty sites are 2.52 Å apart.", "energy_eV": {"HSE06": 15868.076}, "of_which_Kumagai_Oba_correction_eV": 3.238}], "search": {"charges_tried": [-6, -5, -4, -3, -2, -1, 0, 1, 2], "r2SCAN_relaxations_in_the_small_cell": 388, "r2SCAN_relaxations_in_the_main_cell": 36, "HSE06_relaxations": 20}, "host_crystal": {"lattice": "measured (Schutte et al., Journal of Solid State Chemistry, 1987, doi:10.1016/0022-4596(87)90057-0), with the atoms relaxed in r²SCAN", "primitive_cell_Å": ["3.2820 0.0000 0.0000", "-1.6410 2.8423 0.0000", "0.0000 0.0000 12.9600"], "atoms_Å": ["W 0.0000 1.8949 3.2400", "W 1.6410 0.9474 9.7200", "Se 0.0000 1.8949 8.0526", "Se 1.6410 0.9474 4.9074", "Se 1.6410 0.9474 1.5726", "Se 0.0000 1.8949 11.3874"], "static_permittivity_in_r2SCAN_xx_yy_zz": [14.7, 14.7, 6.8], "supercells": {"small": {"atoms": 72, "nearest_image_Å": 11.4}, "main": {"atoms": 120, "nearest_image_Å": 13.1, "matrix": [[0, -4, 0], [1, 0, 1], [-5, -3, 0]], "k_point": [0.23, 0.27, 0.25]}, "large": {"atoms": 240, "nearest_image_Å": 18.3}}}, "notes_on_the_results": {"notes_with_values_in_HSE06_unless_they_name_another_method": ["v_Se–v_W(-1) wasn't searched in full, and its shape wasn't carried to further charges.", "v_Se–v_W(-2) has another spin within 0.1 eV, so its spin is undecided.", "v_Se–v_W(-3) fits a point charge poorly, so its correction may be off by 0.2 eV, by a rough estimate.", "v_Se–v_W(-2) has a state in which atoms of the host have left their sites to take the further electrons, which isn't counted. It would lie under the more positive charges for a Fermi level above 1.06 eV. The state that is given lies 0.24 eV above it.", "v_W(+1) has another spin within 0.1 eV, so its spin is undecided.", "v_W(0) has another spin within 0.1 eV, so its spin is undecided.", "v_W(-1) has another spin within 0.1 eV, so its spin is undecided.", "v_W(-2) has another spin within 0.1 eV, so its spin is undecided.", "v_W(-3) has another spin within 0.1 eV, so its spin is undecided."]}, "run_times": ["search of many r²SCAN relaxations, four at a time, in the small cell, 15 runs (70 to 71 atoms): 1,399 to 4,009 s each on 16 vCPUs (AMD EPYC).", "r²SCAN relaxation, in the main cell, 37 runs: 88 to 809 s each on 8 vCPUs (AMD EPYC, Intel Xeon).", "HSE06 band edges, in the primitive cell (6 atoms): 15 s on 32 vCPUs (AMD EPYC).", "r²SCAN band edges, in the primitive cell, 2 runs (6 atoms): 6 to 10 s each on 32 vCPUs (AMD EPYC).", "HSE06 relaxation, in the main cell, 21 runs: 8 to 78 s each on one H100.", "r²SCAN relaxation, in the large cell, 5 runs: 6 to 15 s each on one H100."]}